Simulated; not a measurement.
{"formula": "PuHBr2", "space_group": "P6_3/mmc", "property": "altermagnetism and spin splitting", "method": {"name": "r²SCAN+rVV10", "program": "dft", "known_error": "Its classing of a given order agreed with a second analysis for all 137 antiferromagnets in our tests, so it is as sure as the calculated order and structure."}, "notes": ["These values belong to the calculated collinear order, which may well not be the real one, and another order would have others.", "The values leave out spin–orbit coupling.", "The remaining notes are on the crystal's structure and ground state.", "A partly filled 5f shell has several states in r²SCAN, and a calculation can end in one that is up to 0.1 eV per atom above the lowest, with another gap and another ranking of the magnetic orders.", "The moments on plutonium are the spins alone, without the orbital moment, which opposes the spin and is usually as large or larger. The real moments on plutonium, and their order, may be quite different, or they may vanish. With five 5f electrons plutonium's real moment is about 1 μB at most, and with six it is zero, so a larger spin here doesn't mean a larger real moment.", "r²SCAN puts the filled 5f levels of plutonium too high and the empty ones too low, so the real gap may be much wider than r²SCAN's, as it was by 1.5 to 2 eV in our tests of three dioxides.", "With spin–orbit coupling a gap in r²SCAN+rVV10 is usually too narrow, so it needn't be nearer the real one than the gap without.", "r²SCAN+rVV10 can choose the wrong magnetic order, or give one to a crystal that really has none."], "caution": "The crystal's structure or ground state is in some doubt; see the notes after the results.", "structure": {"cell": {"a": 3.937, "c": 13.955}, "sites": [["Pu", "2b", 0, 0, 0.25], ["H", "2c", "1/3", "2/3", 0.25], ["Br", "4f", "1/3", "2/3", 0.6112]], "relaxed_in": "r²SCAN+rVV10", "starting_structure": "a calculated one, made by putting other elements into a structure from the Materials Project or the Crystallography Open Database and relaxing it with the learned potential PET-OMat"}, "values": {"is_altermagnet": false, "largest_spin_moment_within_a_sphere_μB": 4.31}, "ground_state": {"method": "r²SCAN+rVV10", "program": "dft", "energy_above_hull_meV_per_atom": 0, "magnetic_order": "antiferromagnetic", "kind_of_order_is_decided_in_this_method": false}, "notes_on_the_results": {"notes": ["In the calculated order, spins are opposed in 2/3 of the Pu–Pu pairs at 3.94 Å. The real crystal's pattern can be another.", "It isn't an altermagnet, since a translation takes one spin's atoms to the other's, which makes the two spins' bands the same at every k-point. None of the orders that were searched is one.", "The remaining notes are on the crystal's structure and ground state.", "The magnetic order is undecided, since the lowest states are too close to rank with confidence.", "In its magnetic order, a distortion shifts atoms by up to 0.03 Å, which is averaged out in the structure that is given."]}}